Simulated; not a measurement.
{"series": "exchange with a surface group, as the crystal changes (reaction: GaCl₃(g) + H* → GaCl₂* + HCl(g); face: (001)-2×2; cover of the other sites: H; at a surface P atom)", "what_changes": "the crystal", "about": "These values are gathered from the members' own records, and the series may have further members that aren't given here. A pair of members is compared in the methods that have both. The methods disagree on it if two put it in opposite orders, each by more than any stated margin, and it's otherwise too close to tell if one is within that margin. Signs are counted likewise. A percentage is null where the mean size is within the margin. Agreement between methods doesn't show that they're right.", "quantities": [{"quantity": "the adsorption energy, in eV", "methods_and_checks": ["Plane-wave PAW DFT on slabs in VASP 6.6.1, with no zero-point terms. A learned potential proposed the structures, r²SCAN+rVV10 converged them, and any other method is a single point on those. This sort of step hasn't been checked against measurements. Where 17 of our saddles' energies from the gas were set against experiments, mostly for small molecules on silicon and metals, r²SCAN+rVV10 was off by 0.38 eV on average (70% of their mean size), and too low in 16. On the same structures the error was 0.30 eV (55%) in rev-vdW-DF2, 0.28 eV (51%) in RPBE. These checks, and any counts of repeated searches, are from calculations in our DFT code, another code. On our DFT code's structures for 81 cases, VASP's barriers and energies differed from that code's by a mean 0.016 eV in r²SCAN+rVV10 (1.4% of their mean size), by 0.009 eV or less in HSE06-D3(BJ) and RPBE (under 1%), and by 0.031 eV in rev-vdW-DF2 (3%). In the 38 quickest of 64 cases that were repeated whole, r²SCAN+rVV10's values differed by a median 0.013 eV (1%). But three of those searches ended with another path or site, and had values up to fourfold, or 1.5 eV, apart. RPBE has no dispersion term, so can put a state that dispersion binds, as it does a large adsorbed molecule, far too high. The methods' agreement is therefore also counted without it."], "members": [{"member": "GaP", "r²SCAN+rVV10": -1.79, "HSE06-D3(BJ)": -1.99, "rev-vdW-DF2": -1.63, "RPBE": -0.59}, {"member": "In₀.₅Ga₀.₅P", "r²SCAN+rVV10": -1.96, "HSE06-D3(BJ)": -2.15, "rev-vdW-DF2": -1.79, "RPBE": -0.74}], "agreement": {"margin": 0.03, "all methods but RPBE": {"on_each_member's_sign": {"agree": 2, "disagree": 0}, "on_each_pair's_order": {"agree": 1, "disagree": 0}}, "all methods": {"on_each_member's_sign": {"agree": 2, "disagree": 0}, "on_each_pair's_order": {"agree": 1, "disagree": 0}}, "HSE06-D3(BJ) against r²SCAN+rVV10": {"on_each_member's_sign": {"agree": 2, "disagree": 0}, "on_each_pair's_order": {"agree": 1, "disagree": 0}, "mean_difference": -0.195, "mean_absolute_difference_as_percent_of_the_mean_size": 10.4, "mean_absolute_difference_in_changes_between_members_as_percent_of_their_mean_size": 5.9}, "rev-vdW-DF2 against r²SCAN+rVV10": {"on_each_member's_sign": {"agree": 2, "disagree": 0}, "on_each_pair's_order": {"agree": 1, "disagree": 0}, "mean_difference": 0.165, "mean_absolute_difference_as_percent_of_the_mean_size": 8.8, "mean_absolute_difference_in_changes_between_members_as_percent_of_their_mean_size": 5.9}, "RPBE against r²SCAN+rVV10": {"on_each_member's_sign": {"agree": 2, "disagree": 0}, "on_each_pair's_order": {"agree": 1, "disagree": 0}, "mean_difference": 1.21, "mean_absolute_difference_as_percent_of_the_mean_size": 64.5, "mean_absolute_difference_in_changes_between_members_as_percent_of_their_mean_size": 11.8}}}, {"quantity": "the reaction energy, in eV", "methods_and_checks": ["Plane-wave PAW DFT on slabs in VASP 6.6.1, with no zero-point terms. A learned potential proposed the structures, r²SCAN+rVV10 converged them, and any other method is a single point on those. This sort of step hasn't been checked against measurements. Where 17 of our saddles' energies from the gas were set against experiments, mostly for small molecules on silicon and metals, r²SCAN+rVV10 was off by 0.38 eV on average (70% of their mean size), and too low in 16. On the same structures the error was 0.30 eV (55%) in rev-vdW-DF2, 0.28 eV (51%) in RPBE. These checks, and any counts of repeated searches, are from calculations in our DFT code, another code. On our DFT code's structures for 81 cases, VASP's barriers and energies differed from that code's by a mean 0.016 eV in r²SCAN+rVV10 (1.4% of their mean size), by 0.009 eV or less in HSE06-D3(BJ) and RPBE (under 1%), and by 0.031 eV in rev-vdW-DF2 (3%). In the 38 quickest of 64 cases that were repeated whole, r²SCAN+rVV10's values differed by a median 0.013 eV (1%). But three of those searches ended with another path or site, and had values up to fourfold, or 1.5 eV, apart. RPBE has no dispersion term, so can put a state that dispersion binds, as it does a large adsorbed molecule, far too high. The methods' agreement is therefore also counted without it."], "members": [{"member": "GaP", "r²SCAN+rVV10": -0.11, "HSE06-D3(BJ)": -0.29, "rev-vdW-DF2": -0.12, "RPBE": 0.42}, {"member": "In₀.₅Ga₀.₅P", "r²SCAN+rVV10": -0.34, "HSE06-D3(BJ)": -0.51, "rev-vdW-DF2": -0.32, "RPBE": 0.2}], "agreement": {"margin": 0.03, "all methods but RPBE": {"on_each_member's_sign": {"agree": 2, "disagree": 0}, "on_each_pair's_order": {"agree": 1, "disagree": 0}}, "all methods": {"on_each_member's_sign": {"agree": 0, "disagree": 2}, "on_each_pair's_order": {"agree": 1, "disagree": 0}}, "HSE06-D3(BJ) against r²SCAN+rVV10": {"on_each_member's_sign": {"agree": 2, "disagree": 0}, "on_each_pair's_order": {"agree": 1, "disagree": 0}, "mean_difference": -0.175, "mean_absolute_difference_as_percent_of_the_mean_size": 77.8, "mean_absolute_difference_in_changes_between_members_as_percent_of_their_mean_size": 4.3}, "rev-vdW-DF2 against r²SCAN+rVV10": {"on_each_member's_sign": {"agree": 2, "disagree": 0}, "on_each_pair's_order": {"agree": 1, "disagree": 0}, "mean_difference": 0.005, "mean_absolute_difference_as_percent_of_the_mean_size": 6.7, "mean_absolute_difference_in_changes_between_members_as_percent_of_their_mean_size": 13.0}, "RPBE against r²SCAN+rVV10": {"on_each_member's_sign": {"agree": 0, "disagree": 2}, "on_each_pair's_order": {"agree": 1, "disagree": 0}, "mean_difference": 0.535, "mean_absolute_difference_as_percent_of_the_mean_size": 237.8, "mean_absolute_difference_in_changes_between_members_as_percent_of_their_mean_size": 4.3}}}]}